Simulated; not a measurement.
{"formula": "RuP2O7", "space_group": "P-1", "property": "band gap", "method": {"name": "HSE06, without phonons or spin–orbit coupling", "program": "dft", "known_error": "In our one test on a magnet of a 4d or 5d metal HSE06's gap was about 2 eV wider than the measured one, and in 44 magnetic insulators of 3d metals it missed by 0.7 eV on average."}, "notes": ["Whether the gap is direct is judged in the zone of the magnetic cell, which is twice as large as the crystal's primitive cell and folds its bands.", "The remaining notes are on the crystal's structure and ground state.", "r²SCAN can choose the wrong magnetic order, or give one to a crystal that really has none."], "caution": "The crystal's structure or ground state is in some doubt; see the notes after the results.", "values": {"band_gap_eV": 2.28, "gap_type": "indirect, but nearly direct", "least_direct_gap_eV": 2.29}, "structure": {"cell": {"a": 4.809, "b": 6.881, "c": 7.978, "alpha": 91.79, "beta": 92.15, "gamma": 107.31}, "sites": [["Ru", "1a", 0, 0, 0], ["Ru", "1h", 0.5, 0.5, 0.5], ["P", "2i", 0.0387, 0.6478, 0.2692], ["P", "2i", 0.3829, 0.7457, 0.8135], ["O", "2i", 0.116, 0.3308, 0.571], ["O", "2i", 0.13, 0.8409, 0.1734], ["O", "2i", 0.1789, 0.5234, 0.8527], ["O", "2i", 0.1992, 0.8919, 0.8295], ["O", "2i", 0.3088, 0.5796, 0.3034], ["O", "2i", 0.3703, 0.2212, 0.0546], ["O", "2i", 0.4698, 0.7427, 0.6318]], "relaxed_in": "r²SCAN", "starting_structure": "a calculated one from the Open Quantum Materials Database"}, "ground_state": {"method": "r²SCAN", "program": "dft", "energy_above_hull_meV_per_atom": 0, "band_gap_eV": 0.65, "magnetic_order": "antiferromagnetic"}, "notes_on_the_results": {"notes": ["The remaining notes are on the crystal's structure and ground state.", "The ground state leaves out spin–orbit coupling, which is strong on Ru, and can change or remove the moments, and with them the order and any gap."]}, "run_times": {"this_property": ["HSE06 single point with band energies (40 atoms, 18 k-points, bands at 7 k-points, spin-polarised): 75 s on 32 vCPUs (AMD EPYC)."]}}